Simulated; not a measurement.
{"formula": "K2GeTe5", "space_group": "I4/mcm", "property": "Bader charges", "method": {"name": "r²SCAN+rVV10, with Bader's analysis of the density", "program": "our DFT code", "known_error": "In our tests on over 100 crystals, our DFT code's and VASP's mean charges of an element differed by 0.01 e in the median, and by about 0.3 e at most, in perchlorates, where our DFT code's match a calculation with all the electrons."}, "notes": ["Sites are numbered by element in the order of the structure's list, and are given only where an element's atoms differ by 0.05 e or more.", "A Bader charge is not an oxidation state: in a salt it's usually smaller, and in an alloy it also counts how the atoms share the space.", "Our own script averages the atoms' charges, and gives any maximum of the density on a bond between two like atoms of a non-metal or metalloid to those atoms.", "The values leave out spin–orbit coupling."], "caution": "The crystal's structure or ground state is in some doubt; see the notes after the results.", "values": {"mean_charges_e": {"K": 0.79, "Ge": 0.44, "Te": -0.41}, "charges_of_unlike_sites_e": {"K1": 0.76, "K2": 0.83, "Te1": -0.02, "Te2": -0.5}, "mean_basin_volumes_Å3": {"K": 21.6, "Ge": 19.5, "Te": 40.9}}, "structure": {"cell": {"a": 8.397, "c": 15.171}, "sites": [["K", "4a", 0, 0, 0.25], ["K", "4c", 0, 0, 0], ["Ge", "4b", 0, 0.5, 0.25], ["Te", "4d", 0, 0.5, 0], ["Te", "16l", 0.1757, 0.6757, 0.1441]], "relaxed_in": "r²SCAN+rVV10", "starting_structure": "a calculated one, made by putting other elements into a structure from the Materials Project or the Crystallography Open Database and relaxing it with the learned potential PET-OMat"}, "ground_state": {"method": "r²SCAN+rVV10", "program": "our DFT code", "energy_above_hull_meV_per_atom": 0, "magnetic_order": "none"}, "notes_on_the_results": {"notes": ["The remaining notes are on the crystal's structure and ground state.", "In r²SCAN+rVV10, a gap as narrow as this crystal's is often half the real one, or less."]}, "run_times": {"this_property": ["Our DFT code, r²SCAN+rVV10 single point with Bader charges (16 atoms, 75 k-points): 49 s on 4 vCPUs (Intel Xeon)."]}}